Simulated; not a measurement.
{"formula": "MgAl2O4", "space_group": "Fd-3m", "property": "relaxed structure and ground state", "method": {"name": "BLYP", "program": "dft", "in_general": "The crystal is relaxed with density functional theory in a plane-wave PAW code, using BLYP, a GGA functional, with spin. DFT starts from a learned potential's guess (PET-MAD or PET-OMat) where that lies near the starting structure, and from the starting structure too where the guess goes far. A few collinear magnetic orders are tried wherever a moment survives, and the relaxation keeps the starting symmetry unless such an order lowers it. All this is at 0 K, for perfectly ordered crystals, without zero-point energy, spin–orbit coupling, a Hubbard U or long-range dispersion forces."}, "structure": {"origin_choice": 2, "cell": {"a": 8.209}, "sites": [["Mg", "8a", 0.125, 0.125, 0.125], ["Al", "16d", 0.5, 0.5, 0.5], ["O", "32e", 0.2636, 0.2636, 0.2636]], "relaxed_in": "BLYP", "starting_structure": "a measured one from the Crystallography Open Database", "before_relaxation": {"space_group": "Fd-3m", "origin_choice": 2, "cell": {"a": 8.09}, "sites": [["Mg", "8a", 0.125, 0.125, 0.125], ["Al", "16d", 0.5, 0.5, 0.5], ["O", "32e", 0.2633, 0.2633, 0.2633]]}}, "values": {"volume_Å3_per_atom": 9.88, "density_g_per_cm3": 3.42, "formation_energy_eV_per_atom": -3.165, "band_gap_eV": 5.23, "least_direct_gap_eV": 5.25, "magnetic_order": "none"}, "measured": ["Measured at an unlisted temperature: a = 8.090 Å (Finger et al., Physics and Chemistry of Minerals, 1986; COD 9005807). The relaxed volume is 4.5% larger. In the measured cell, the relaxed fractional coordinates put every atom within 0.01 Å of its measured place."], "notes_on_the_results": {"notes": ["Relaxed MgAl₂O₄: space group Fd-3m, 14 atoms in the primitive cell, 9.88 Å³ per atom, 3.42 g/cm³", "Neighbours: Mg has 4 O at 1.97 Å [MgO₄ tetrahedron]. Al has 6 O at 1.95 Å [AlO₆ octahedron, angles 83 to 97°]. O has 3 Al at 1.95 Å and 1 Mg at 1.97 Å. The shortest Al–Al distance is 2.90 Å, Mg–Al 3.40 Å and Mg–Mg 3.55 Å.", "Formation energy: −3.165 eV per atom, from hcp Mg (space group P6_3/mmc), fcc Al (space group Fm-3m) and O₂ molecules.", "Magnetism: no moments survive from a start with parallel spins.", "Band gap (BLYP): 5.23 eV, indirect, from a point near k = (0.24, 0.24, 0.05) to Γ. At their nearest, the two edges' k-points lie 0.26 Å⁻¹ apart. The least direct gap is 5.25 eV, at Γ. Here k is in the reciprocal axes of the conventional cell."]}, "run_times": {"this_calculation": ["BLYP single point, 2 runs (14 atoms): 2 s (7×7×7 k-mesh) and 4 s (4×4×4 k-mesh, spin-polarised) on 4 vCPUs (Intel Xeon).", "BLYP relaxation (14 atoms, 4×4×4 k-mesh, 7 steps): 6 s on 4 vCPUs (Intel Xeon).", "BLYP single point with band energies, 2 runs (14 atoms, 4×4×4 k-mesh): 2 s (bands at 9 k-points) and 4 s (bands at 33 k-points) on 4 vCPUs (Intel Xeon).", "Together these used 72 vCPU-seconds."]}}